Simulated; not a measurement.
{"formula": "RbSrPS4", "space_group": "P2_1/m", "property": "refractive index and optical absorption", "method": {"name": "r²SCAN+rVV10 by independent particles, moved to HSE06's gap, without excitons, local fields, phonons or spin–orbit coupling", "program": "dft", "known_error": "In our tests on 54 crystals with direct gaps over 1.2 eV, it missed the refractive index measured below the gap by 3% on average, while Abbe numbers were about a quarter too high, and absorption near the edge was often only half the measured."}, "notes": ["The onsets share the error of HSE06's gap. In our tests on 150 semiconductors to which it gave 1 to 4 eV, HSE06 missed the measured gap by 0.3 eV on average, and was up to about 1 eV too narrow in ionic ones.", "Coordinates of k are in the reciprocal axes of the conventional cell.", "The remaining notes are on the crystal's structure and ground state.", "The gap in r²SCAN+rVV10 is typically 20 to 30% too narrow, by our tests."], "structure": {"cell": {"a": 6.492, "b": 6.689, "c": 9.025, "beta": 108.52}, "sites": [["Rb", "2e", 0.1984, 0.25, 0.4222], ["Sr", "2e", 0.2755, 0.25, 0.9597], ["P", "2e", 0.6905, 0.25, 0.8031], ["S", "2e", 0.8565, 0.25, 0.0392], ["S", "2e", 0.8927, 0.25, 0.6713], ["S", "4f", 0.5072, 0.5045, 0.2428]], "relaxed_in": "r²SCAN+rVV10", "starting_structure": "a calculated one from the Alexandria database"}, "values": {"refractive_index_at_long_wavelengths": 2.03, "electronic_permittivity": 4.13, "refractive_index_at_589_nm": 2.09, "refractive_index_at_589_nm_by_polarisation": {"at 45° from c": 2.07, "along b": 2.1, "at 26° from a": 2.12}, "birefringence_at_long_wavelengths": 0.046, "birefringence_at_589_nm": 0.054, "abbe_number": 24, "onset_of_direct_absorption_at_1_per_μm_eV": 4.15, "onset_above_band_gap_eV": 0.47, "onset_of_direct_absorption_at_10_per_μm_eV": 4.7, "direct_absorption_at_589_nm_per_μm": 0, "efficiency_of_an_ideal_solar_cell_0.5_μm_thick_by_direct_absorption_percent": 0.0}, "ground_state": {"method": "r²SCAN+rVV10", "program": "dft", "energy_above_hull_meV_per_atom": 0, "magnetic_order": "none"}, "notes_on_the_results": {"notes": ["Every transition is moved up by 0.74 eV, which makes the least direct gap 3.68 eV, as in HSE06. That is also its band gap.", "The transition across r²SCAN+rVV10's least direct gap, at the zone-boundary point k = (0.5, 0, 0), is forbidden or nearly so: its Kane energy 2|p|²/m is under 0.01 eV. The first transition at that point whose mean Kane energy is 1 eV or more lies 1.51 eV higher.", "Direct absorption that is under 1 per μm, but can still matter in a thick piece, begins at the least direct gap of 3.68 eV.", "Some polarisation reaches 1 per μm at 3.96 eV, and at 4.35 eV all of them do, a spread of 0.39 eV. The first polarisation lies along b and the last at 20° from c, 90° apart.", "Up to 11 eV, the mean ε₂, smoothed by 0.1 eV, has peaks of 6.6 at 7.7 eV and 7.1 at 8.9 eV."]}, "run_times": {"this_property": ["HSE06 single point with band energies (14 atoms, 24 k-points, bands at 4 k-points): 14 s on 16 vCPUs (AMD EPYC).", "r²SCAN+rVV10 single point with independent-particle optics (14 atoms, 54 k-points, 125 bands, k·p interpolation between the k-points): 82 s on 4 vCPUs (Intel Xeon).", "r²SCAN+rVV10 single point with independent-particle optics (14 atoms, 54 k-points, 1 k-point for the optics, 40 empty bands): 37 s on 4 vCPUs (Intel Xeon).", "Together these used 12 vCPU-minutes."]}}